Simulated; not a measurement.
{"formula": "HoVO4", "space_group": "I4_1/amd", "property": "the elastic constants, and the bulk, shear and Young's moduli", "method": {"name": "small strains, starting from the crystal as relaxed in revTPSS", "program": "VASP 6.6.1", "run_in": "revTPSS", "as_run": ["VASP strained the relaxed crystal, in revTPSS."], "in_general": "The cell is strained slightly along each independent direction, its atoms are relaxed, and the elastic constants are read from the stresses, in the ground state's own method and magnetic order. The moduli are Hill's means for a dense polycrystal at 0 K. They say how a perfect crystal gives at first, and nothing of when it yields or breaks. Our DFT code, VASP or ABINIT gives the forces and stresses, and our own scripts fit the constants to them. Outside our DFT code they also relax the atoms, and they correct VASP's stress for its cutoff.", "caveats": ["Our PAW files hold the 4f electrons of Ho in the core, as those of a trivalent ion, so its 4f moments and levels are left out unless a method treats that shell by name."]}, "notes": ["VASP strained the relaxed crystal, in revTPSS."], "caution": "Some of these results are doubtful; see the notes after them.", "values": {"bulk_modulus_in_GPa": 137, "shear_modulus_in_GPa": 51, "Young's_modulus_in_GPa": 136}, "structure": {"origin_choice": 2, "cell": {"a": 7.123, "c": 6.258}, "sites": [["Ho", "4a", 0, 0.75, 0.125], ["V", "4b", 0, 0.25, 0.375], ["O", "16h", 0, 0.0648, 0.1996]], "relaxed_in": "revTPSS", "starting_structure": "a measured one from the Crystallography Open Database"}, "notes_on_the_results": {"notes": ["Elastic constants in GPa (atoms relaxed under strains of about 1%, x along a and y in the plane of a and b): C₁₁ = 247, C₁₂ = 49.0, C₁₃ = 85.9, C₃₃ = 315, C₄₄ = 46.4, C₆₆ = 17.2.", "A polycrystal, by Hill's mean: bulk modulus 137 GPa, shear modulus 51.1 GPa, Young's modulus 136 GPa, Poisson's ratio 0.33. The crystal is so anisotropic that the mean is only a rough guide, since Reuss's and Voigt's bounds put the shear modulus between 41.1 and 61.2 GPa."]}, "run_times": {"this_calculation": ["The learned potential PET-OMat, finite-difference Hessian to precondition DFT's relaxation, 4 runs (12 atoms): 8 s each on 4 vCPUs (Intel Xeon), summing to 32 s.", "VASP, revTPSS relaxation in a fixed cell for the elastic constants, 4 runs (12 atoms, 5×5×5 k-mesh): from 2.6 min (3 steps) to 6.5 min (5 steps) on 16 vCPUs (AMD EPYC), summing to 20 min.", "Together these used 5.2 vCPU-hours."]}}